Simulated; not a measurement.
{"formula": "SrFeRhSi2", "space_group": "I-4m2", "property": "magnetic moments under pressure", "method": {"name": "r²SCAN, from cells of slightly less and more volume with the shape and atoms relaxed, at 0 K", "program": "dft", "known_error": "In our tests of r²SCAN on three strongly magnetic metals, the net moment's fall with pressure was within 12% of the measured one in two of them, but three times too small in YFe₂, and in 29 crystals whose d ln m/d ln V was 1 or more, another meta-GGA found no magnetic order in half, and typically differed by a factor of two in the rest."}, "notes": ["The remaining notes are on the crystal's structure and ground state.", "r²SCAN puts the magnetic metals Cr, Fe and Co too low in energy beside many of their compounds, so one that has been made can seem unstable, most of all where that element is among its competing phases.", "r²SCAN can give a metal moments that are too large, or that the real one lacks, and can choose the wrong order."], "caution": "The crystal's structure or ground state is in some doubt; see the notes after the results.", "structure": {"cell": {"a": 4.099, "c": 10.509}, "sites": [["Sr", "2a", 0, 0, 0], ["Fe", "2c", 0, 0.5, 0.25], ["Rh", "2d", 0, 0.5, 0.75], ["Si", "4e", 0, 0, 0.362]], "relaxed_in": "r²SCAN", "starting_structure": "a calculated one, made by putting other elements into a structure from the Materials Project or the Crystallography Open Database and relaxing it with the learned potential PET-OMat"}, "values": {"log_moment_slope_with_log_volume": 0.46, "hydrostatic_bulk_modulus_GPa": 71.8}, "ground_state": {"method": "r²SCAN", "program": "dft", "energy_above_hull_meV_per_atom": 70, "magnetic_order": "antiferromagnetic"}, "notes_on_the_results": {"notes": ["With 2% less and more volume (steps of 0.02 in ln V), and the shape and atoms relaxed, in the same magnetic order, the pressure changes by +1.57 and −1.30 GPa, which is a bulk modulus of 71.8 GPa. Each 1% of volume changes a by 0.17% and c by 0.66%.", "The integral of the spin density's size, which is 0.54 μB per atom, changes by −1.14% when squeezed and by +0.72% when stretched, so d ln m/d ln V is 0.46.", "The remaining notes are on the crystal's structure and ground state.", "In its magnetic order, a distortion strains the crystal by up to 0.6% and shifts atoms by up to 0.02 Å, which is averaged out in the structure that is given."]}, "run_times": {"this_property": ["r²SCAN relaxation in a fixed cell, 9 runs (10 atoms, 540 k-points, spin-polarised): from 27 s (3 steps) to 64 s (4 steps) on 16 vCPUs (AMD EPYC), summing to 6.5 min."]}}